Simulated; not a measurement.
{"formula": "Ni5Pt2", "space_group": "C2/c", "property": "plasma frequency and Fermi velocity", "method": {"name": "r²SCAN", "program": "The DFT code and BoltzTraP2 26.3.1", "known_error": "In our tests on 28 metals, its plasma frequencies missed the measured ones by 13% in the median and were mostly too high, most of all in the magnets Fe and FeSn, at 1.7 and 2.6 times the measured."}, "notes": ["BoltzTraP2 interpolated the bands from 16160 irreducible k-points. The sums over the Fermi surface are at 300 K, without spin–orbit coupling. The plasma frequency is Drude's, unscreened. All electrons are taken to have one mean free path λ, which isn't calculated. Correlations that make electrons heavier are left out.", "These are the figures of the magnetic order that is given, and can change much with that order.", "The remaining notes are on the crystal's structure and ground state.", "r²SCAN can give a metal moments that are too large, or that the real one lacks, and can choose the wrong order."], "values": {"plasma_frequency_eV": 4.68, "rms_fermi_velocity_1e5_m_per_s": 3.18, "resistivity_times_mean_free_path_1e-16_ohm_m2": 9.65, "lowest_plasma_frequency_eV": 4.56, "highest_plasma_frequency_eV": 4.84, "resistivity_times_mean_free_path_along_best_axis_1e-16_ohm_m2": 8.83, "resistivity_times_mean_free_path_along_worst_axis_1e-16_ohm_m2": 11.5, "spin_polarisation_of_current_percent": 46}, "structure": {"cell": {"a": 11.55, "b": 4.4, "c": 6.69, "beta": 92.36}, "sites": [["Ni", "4e", 0, 0.1723, 0.25], ["Ni", "8f", 0.1496, 0.169, 0.9605], ["Ni", "8f", 0.2156, 0.3291, 0.315], ["Pt", "8f", 0.0779, 0.3231, 0.6042]], "relaxed_in": "r²SCAN", "starting_structure": "a calculated one from the Alexandria database"}, "ground_state": {"method": "r²SCAN", "program": "dft", "energy_above_hull_meV_per_atom": 54, "magnetic_order": "ferromagnetic"}, "notes_on_the_results": {"notes": ["The plasma frequency is 4.84 eV along b, 4.64 at 19° from [10−1] and 4.56 at 11° from [101], with a root mean square of 4.68.", "The resistivity times λ is 8.83 × 10⁻¹⁶ Ω m² at 15° from [10−1], 9.03 along b and 11.5 at 14° from [101], with a harmonic mean of 9.65.", "The mean plasma frequency is 4.01 eV for the majority spin and 2.42 eV for the minority spin, which add in squares. In these sums the two spins have 0.14 and 0.86 states per eV and atom, with root-mean-square velocities of 7.17 and 1.78 × 10⁵ m/s. With one relaxation time, the current's spin polarisation is 46%, in favour of the majority spin.", "The remaining notes are on the crystal's structure and ground state.", "Another structure of this formula, one from Alexandria in space group C2/m, lies 37 meV per atom below the crystal."]}, "run_times": {"this_property": ["r²SCAN single point with band energies, 106 runs (14 atoms, 576 k-points, spin-polarised): from 42 s (bands at 160 k-points) to 99 s (bands at 294 k-points) on 16 vCPUs, summing to 2.0 h.", "BoltzTraP2, band interpolation and Boltzmann transport, 4 runs (14 atoms, 25 bands): from 13 s (137 irreducible k-points) to 54 s (2,620 irreducible k-points) on 4 vCPUs (AMD EPYC), summing to 1.9 min.", "BoltzTraP2, band interpolation and Boltzmann transport, 2 runs (14 atoms, 25 bands): 3.0 min (7,352 irreducible k-points) and 15 min (16,160 irreducible k-points) on 32 vCPUs (AMD EPYC).", "Together these used 42 vCPU-hours."]}}